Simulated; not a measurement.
{"formula": "SrPt2Bi2", "space_group": "P4/nmm", "property": "band gap", "method": {"name": "HSE06, without phonons or spin–orbit coupling", "program": "dft", "known_error": "In our tests HSE06 closed several narrow gaps, of up to 0.3 eV, and an optical one of 0.75 eV. A zero can also be false where the real crystal has a lower symmetry."}, "caution": "The crystal's structure or ground state is in some doubt; see the notes after the results.", "structure": {"origin_choice": 2, "cell": {"a": 4.868, "c": 10.676}, "sites": [["Sr", "2c", 0.25, 0.25, 0.2339], ["Pt", "2a", 0.75, 0.25, 0], ["Pt", "2c", 0.25, 0.25, 0.6259], ["Bi", "2b", 0.75, 0.25, 0.5], ["Bi", "2c", 0.25, 0.25, 0.8772]], "relaxed_in": "r²SCAN+rVV10", "starting_structure": "a guess, made by putting other elements into another crystal's structure, and relaxing or resizing it with learned potentials"}, "values": {"band_gap_eV": 0.0, "band_gap_with_spin_orbit_eV": null}, "measured": ["Measured: band gap 0 eV (CaBe2Ge2 type, a metal, no gap)."], "ground_state": {"method": "r²SCAN+rVV10", "program": "dft", "energy_above_hull_meV_per_atom": 50, "band_gap_eV": 0.0, "band_gap_with_spin_orbit_eV": 0.0, "magnetic_order": "none"}, "notes_on_the_results": {"notes": ["HSE06 with spin–orbit coupling wasn't run, since so plain a metal would have no gap with it either.", "The remaining notes are on the crystal's structure and ground state.", "Another structure of this formula, one built by analogy with a form of SrPd₂Bi₂, in space group P2_1/m, lies 25 meV per atom below the crystal."]}, "run_times": {"this_property": ["HSE06 single point with band energies (10 atoms, 64 k-points, bands at 6 k-points): 46 s on 16 vCPUs (Intel Xeon)."]}}